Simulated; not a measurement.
{"formula": "ZrC", "space_group": "Fm-3m", "property": "relaxed structure and ground state", "method": {"name": "optB88-vdW", "program": "VASP 6.6.1", "in_general": "The crystal is relaxed with density functional theory in VASP, a plane-wave PAW code, using optB88-vdW, a nonlocal van der Waals functional, with spin. DFT starts from a learned potential's guess (PET-MAD or PET-OMat) where that lies near the starting structure, and from the starting structure too where the guess goes far. A few collinear magnetic orders are tried wherever a moment survives, and the relaxation keeps the starting symmetry unless such an order lowers it. All this is at 0 K, for perfectly ordered crystals, without zero-point energy, spin–orbit coupling or a Hubbard U. VASP gives the energies, forces and stresses, and our own optimiser moves the atoms and the cell, with the stress corrected for the finite cutoff."}, "values": {"volume_Å3_per_atom": 13.07, "density_g_per_cm3": 6.56, "formation_energy_eV_per_atom": -0.973, "band_gap_eV": 0.0, "magnetic_order": "none"}, "structure": {"cell": {"a": 4.711}, "sites": [["Zr", "4a", 0, 0, 0], ["C", "4b", 0.5, 0.5, 0.5]], "relaxed_in": "optB88-vdW", "starting_structure": "a measured one from the Crystallography Open Database", "before_relaxation": {"space_group": "Fm-3m", "cell": {"a": 4.7}, "sites": [["Zr", "4a", 0, 0, 0], ["C", "4b", 0.5, 0.5, 0.5]]}}, "measured": ["Measured at 298 K: a = 4.700 Å (Journal of Solid State Chemistry, 2012; COD 1562921). The relaxed volume is 0.7% larger."], "notes_on_the_results": {"notes": ["Relaxed ZrC: space group Fm-3m, 2 atoms in the primitive cell, 13.07 Å³ per atom, 6.56 g/cm³", "Neighbours: Zr has 6 C at 2.36 Å and 12 Zr at 3.33 Å [ZrC₆ octahedron]. C has 6 Zr at 2.36 Å.", "Formation energy: −0.973 eV per atom, from hcp Zr (space group P6_3/mmc) and graphite (space group P6_3/mmc).", "Magnetism: no moments. No lower state came from starting with parallel spins.", "Band gap (optB88-vdW): none, so it is a metal. Its electrons could fill whole bands, but these overlap the next by at least 1.28 eV. The density of states at the Fermi level, averaged over about 0.1 eV, is 0.15 per eV per atom."]}, "run_times": {"this_calculation": ["VASP, optB88-vdW single point, 3 runs (2 atoms, light settings): from 12 s (6×6×6 k-mesh, spin-polarised) to 16 s (12×12×12 k-mesh, spin-polarised) on 16 vCPUs (AMD EPYC), summing to 43 s.", "The learned potential PET-OMat, finite-difference Hessian to precondition DFT's relaxation, 2 runs (2 atoms): 6 s each on 4 vCPUs (Intel Xeon).", "VASP, optB88-vdW relaxation, 2 runs (2 atoms, 3 steps): 41 s (16×16×16 k-mesh) and 42 s (12×12×12 k-mesh) on 16 vCPUs (AMD EPYC).", "VASP, optB88-vdW single point with band energies (2 atoms, 12×12×12 k-mesh, bands at 145 k-points): 23 s on 16 vCPUs (AMD EPYC).", "Together these used 41 vCPU-minutes."]}}